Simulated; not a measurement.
{"formula": "Mg5Ir6Sn", "space_group": "Cmmm", "property": "orbital make-up of the electronic states", "method": {"name": "r²SCAN, with Löwdin's projections of the states", "program": "our DFT code", "known_error": "In our tests on 61 crystals, our DFT code and VASP agreed within 0.05 eV on a centre and 1 point on a share nine times in ten, but another choice of orbitals often changes a share by 10 to 60% of itself, and typically moves a centre by 0.1 eV, or by 0.3 for an early metal's d and 0.7 for a metal's p."}, "notes": ["Our DFT code projects the states on free atoms' orbitals, made orthogonal by Löwdin's method, and our own script averages over energy, so counts and shares are approximate.", "A shell's centre is the mean energy of the middle 80% of its filled states, over all its element's atoms, and its marks are the means around their 10% and 90% points. Its count includes its share of the bonds, so a formally empty shell has one too.", "Energies are from the Fermi level, and states are counted down to −12 eV, or −17 for Sn 5s and Sn 5p. A shell may have gaps between its marks, so its centre is a mean and needn't be a level. Weight in a distant band can pull a mark far out, and the centre too.", "Densities of states are of both spins, and are converged to about 5%, except beside narrow peaks and in dips. Those at the Fermi level are averaged over about 0.1 eV, so beside a steep edge they take in its tail.", "The rest of the states lies in shells that aren't named, such as most elements' outer s, or in no orbital, as between the atoms. Most metals' empty p shells aren't projected on, so their neighbours' counts and shares take in part of that weight.", "These states are calculated without spin–orbit coupling, which would split Ir 5d and Sn 5p."], "values": {"filled_shells": {"Ir 5d": {"electrons_per_atom": 8.5, "centre_eV": -2.11, "lower_mark_eV": -4.0, "upper_mark_eV": -0.6}, "Sn 5s": {"electrons_per_atom": 1.3, "centre_eV": -8.6, "lower_mark_eV": -9.9, "upper_mark_eV": -3.6}, "Sn 5p": {"electrons_per_atom": 2.9, "centre_eV": -4.36, "lower_mark_eV": -6.6, "upper_mark_eV": -1.0}}, "states_at_the_fermi_level_per_eV_per_atom": 0.36, "mean_states_per_eV_per_atom_in_ranges_from_the_fermi_level": {"−1.5 to 0 eV": 1.23, "−0.3 to 0 eV": 0.56, "0 to 0.3 eV": 0.29, "0 to 1.5 eV": 0.2}, "shares_at_the_fermi_level_percent": {"Ir 5d": 64, "Sn 5p": 6, "Sn 5s": 1, "the rest": 29}, "states_at_the_fermi_level_per_eV_per_atom_of_its_element": {"Ir 5d": 0.46, "Sn 5s": 0.045, "Sn 5p": 0.24}}, "structure": {"cell": {"a": 4.404, "b": 13.198, "c": 6.21}, "sites": [["Mg", "2a", 0, 0, 0], ["Mg", "4i", 0, 0.3341, 0], ["Mg", "4j", 0, 0.3303, 0.5], ["Ir", "4l", 0, 0.5, 0.2488], ["Ir", "8n", 0, 0.1668, 0.2478], ["Sn", "2d", 0, 0, 0.5]], "relaxed_in": "r²SCAN", "starting_structure": "a calculated one from the Alexandria database"}, "ground_state": {"method": "r²SCAN", "program": "our DFT code", "energy_above_hull_meV_per_atom": 39, "magnetic_order": "none"}, "notes_on_the_results": {"notes": ["Within 1.5 eV of the Fermi level the density of states, per eV and atom and averaged over about 0.1 eV, is highest (1.80) at −1.15 eV. It stays above half of that from −2.23 to −0.28 eV, which reaches beyond those 1.5 eV. Within 1.5 eV of the Fermi level it is lowest (0.13) at +1.25 eV.", "The remaining notes are on the crystal's structure and ground state.", "Spin–orbit coupling takes the ground state's density of states at the Fermi level from 0.36 to 0.46 per eV per atom."]}, "run_times": {"this_property": ["Our DFT code, r²SCAN single point with density of states (12 atoms, 486 k-points, 2,816-point k-mesh for the density of states): 44 s on 16 vCPUs (AMD EPYC)."]}}